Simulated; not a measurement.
{"formula": "CaAuGa2Al", "space_group": "Imm2", "property": "orbital make-up of the electronic states", "method": {"name": "r²SCAN, with Löwdin's projections of the states", "program": "our DFT code", "known_error": "In our tests on 61 crystals, our DFT code and VASP agreed within 0.05 eV on a centre and 1 point on a share nine times in ten, but another choice of orbitals often changes a share by 10 to 60% of itself, and typically moves a centre by 0.1 eV, or by 0.3 for an early metal's d and 0.7 for a metal's p."}, "notes": ["Our DFT code projects the states on free atoms' orbitals, made orthogonal by Löwdin's method, and our own script averages over energy, so counts and shares are approximate.", "A shell's centre is the mean energy of the middle 80% of its filled states, over all its element's atoms, and its marks are the means around their 10% and 90% points. Its count includes its share of the bonds, so a formally empty shell has one too.", "Energies are from the Fermi level, and states are counted down to −12 eV, or −17 for Ga 4s, Ga 4p and Al 3p. A shell may have gaps between its marks, so its centre is a mean and needn't be a level. Weight in a distant band can pull a mark far out, and the centre too.", "Densities of states are of both spins, and are converged to about 5%, except beside narrow peaks and in dips. Those at the Fermi level are averaged over about 0.1 eV, so beside a steep edge they take in its tail.", "The rest of the states lies in shells that aren't named, such as most elements' outer s, or in no orbital, as between the atoms. Most metals' empty p shells aren't projected on, so their neighbours' counts and shares take in part of that weight.", "The empty d shell of Ca is projected on for the shares, and not for the counts.", "The d shell of Ca is wide enough to take in part of the neighbours' states, so its weight at the Fermi level can be too high.", "These states are calculated without spin–orbit coupling, which would split Au 5d."], "values": {"filled_shells": {"Au 5d": {"electrons_per_atom": 9.6, "centre_eV": -5.41, "lower_mark_eV": -6.3, "upper_mark_eV": -4.1}, "Ga 4s": {"electrons_per_atom": 1.1, "centre_eV": -6.62, "lower_mark_eV": -9.9, "upper_mark_eV": -2.0}, "Ga 4p": {"electrons_per_atom": 2.5, "centre_eV": -3.21, "lower_mark_eV": -7.6, "upper_mark_eV": -0.6}, "Al 3p": {"electrons_per_atom": 2.2, "centre_eV": -3.74, "lower_mark_eV": -8.6, "upper_mark_eV": -0.6}}, "states_at_the_fermi_level_per_eV_per_atom": 0.32, "mean_states_per_eV_per_atom_in_ranges_from_the_fermi_level": {"−1.5 to 0 eV": 0.41, "−0.3 to 0 eV": 0.34, "0 to 0.3 eV": 0.26, "0 to 1.5 eV": 0.22}, "shares_at_the_fermi_level_percent": {"Ga 4p": 44, "Al 3p": 18, "Ca 3d": 16, "Au 5d": 5, "Ga 4s": 4, "the rest": 14}, "states_at_the_fermi_level_per_eV_per_atom_of_its_element": {"Ca 3d": 0.25, "Au 5d": 0.08, "Ga 4s": 0.032, "Ga 4p": 0.35, "Al 3p": 0.28}}, "structure": {"cell": {"a": 4.098, "b": 4.15, "c": 11.541}, "sites": [["Ca", "2a", 0, 0, 0], ["Au", "2a", 0, 0, 0.3881], ["Ga", "2a", 0, 0, 0.6091], ["Ga", "2b", 0, 0.5, 0.2464], ["Al", "2b", 0, 0.5, 0.7503]], "relaxed_in": "r²SCAN", "starting_structure": "a calculated one from the Alexandria database"}, "ground_state": {"method": "r²SCAN", "program": "our DFT code", "energy_above_hull_meV_per_atom": 0, "magnetic_order": "none"}, "notes_on_the_results": {"notes": ["Within 1.5 eV of the Fermi level the density of states, per eV and atom and averaged over about 0.1 eV, is highest (0.51) at −1.20 eV. Within 1.5 eV of the Fermi level it is lowest (0.16) at +1.05 eV."]}, "run_times": {"this_property": ["Our DFT code, r²SCAN single point with density of states, 2 runs (5 atoms, 9×9×9 k-mesh, 17×17×17 k-mesh for the density of states): 26 to 29 s each on 16 vCPUs (AMD EPYC).", "Of these, the runs added for the analysis of the shells (methods run: r²SCAN) used 7.7 vCPU-minutes.", "Of these, the runs added for the analysis of the Fermi level (methods run: r²SCAN) used 6.9 vCPU-minutes.", "A calculation may also rest on runs that weren't added for it."]}}